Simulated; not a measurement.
{"formula": "Ta12WO33", "space_group": "C2", "property": "Seebeck coefficient against doping and temperature", "of": {"carriers": "holes"}, "method": {"name": "Boltzmann equation at a constant relaxation time, on r²SCAN's bands with spin–orbit coupling", "program": "The DFT code and BoltzTraP2 26.3.1", "known_error": "In our only tests with gaps over 1 eV in r²SCAN, on three oxides and TiCoSb, whose gaps reach 2.2 eV, it fell short of all 14 measured coefficients, typically by a third. Our checks add no k-points between the lines that a note describes, so a value can occasionally be off by several times what they show, above all where many bands cross near an edge, as in a supercell."}, "notes": ["Each mass is that of one parabolic band with as many holes and the same conductivity or Seebeck coefficient.", "While one sign of carrier conducts, the coefficient depends on how the relaxation time changes with energy, and not on its length. The second set of values has scattering in proportion to the density of states, which in doped crystals missed measurements by more, nearly always falling short, and sometimes had the wrong sign.", "The highest power factor is sought among the dopings of 10¹⁷ to 10²¹ per cm³ that give the coefficient the carriers' own sign, and leave the Fermi level within 0.5 eV of the gap.", "Doping only moves the Fermi level in the static crystal's bands, which is crude at 10²¹ per cm³. Phonon drag and polarons are left out, and whether the crystal can be so doped or so heated isn't calculated.", "The remaining notes are on the crystal's structure and ground state.", "The gap in r²SCAN is typically 20 to 30% too narrow, by our tests."], "caution": "Some of these results are doubtful; see the notes after them.", "values": {"net_doping_per_cm3": [1e+18, 1e+19, 1e+20, 1e+21], "seebeck_coefficient_microvolt_per_K": {"300 K": [702, 503, 304, 79], "600 K": [725, 526, 325, 95], "900 K": [735, 537, 336, 119]}, "seebeck_coefficient_with_scattering_by_density_of_states_microvolt_per_K": {"300 K": [779, 580, 379, 117], "600 K": [765, 566, 364, 108], "900 K": [749, 550, 348, 110]}, "seebeck_coefficient_by_axis_microvolt_per_K": {"best conducting": {"300 K": [702, 503, 304, 79], "600 K": [724, 526, 325, 94], "900 K": [734, 535, 335, 116]}, "second": {"300 K": [null, null, null, null], "600 K": [1090, 892, 693, 437], "900 K": [1024, 826, 622, 363]}, "third": {"300 K": [680, 481, 284, null], "600 K": [null, null, null, null], "900 K": [null, null, null, null]}}, "conductivity_over_relaxation_time_1e18_per_ohm_m_s": {"300 K": [0.0022, 0.022, 0.23, 3.1], "600 K": [0.0027, 0.027, 0.28, 3.3], "900 K": [0.0029, 0.029, 0.29, 3.0]}, "conductivity_over_relaxation_time_by_axis_1e18_per_ohm_m_s": {"best conducting": {"300 K": [0.0067, 0.067, 0.68, 9.4], "600 K": [0.0081, 0.081, 0.83, 9.8], "900 K": [0.0085, 0.085, 0.86, 8.8]}, "second": {"300 K": [null, null, null, null], "600 K": [6.4e-06, 6.5e-05, 0.00069, 0.021], "900 K": [3.2e-05, 0.00032, 0.0034, 0.072]}, "third": {"300 K": [1.1e-06, 1.1e-05, 0.00011, 0.00093], "600 K": [null, null, null, null], "900 K": [null, null, null, null]}}, "fermi_level_below_the_valence_band_top_eV": {"300 K": [-0.16, -0.1, -0.04, 0.07], "600 K": [-0.35, -0.23, -0.1, 0.08], "900 K": [-0.54, -0.36, -0.17, 0.07]}, "conductivity_mass_in_electron_masses": {"300 K": [13, 13, 12, 9.0], "600 K": [10, 10, 10, 8.6], "900 K": [9.9, 9.9, 9.8, 9.5]}, "seebeck_mass_in_electron_masses": {"300 K": [5.0, 5.0, 4.9, 2.7], "600 K": [3.0, 3.0, 2.9, 1.7], "900 K": [2.2, 2.2, 2.1, 1.5]}, "highest_power_factor_over_relaxation_time_1e10_W_per_m_K2_s": {"300 K": 3.1, "600 K": 4.5, "900 K": 5.3}, "doping_at_that_power_factor_per_cm3": {"300 K": 4e+20, "600 K": 4e+20, "900 K": 5e+20}, "seebeck_coefficient_at_that_power_factor_microvolt_per_K": {"300 K": 169, "600 K": 186, "900 K": 188}, "gap_of_these_bands_eV": 2.79}, "structure": {"cell": {"a": 22.39, "b": 3.821, "c": 17.808, "beta": 123.43}, "sites": [["Ta", "4c", 0.0348, -0.001, 0.2861], ["Ta", "4c", 0.0831, 0.0014, 0.6192], ["Ta", "4c", 0.1306, 0.4962, 0.2325], ["Ta", "4c", 0.1339, 0.0076, 0.9549], ["Ta", "4c", 0.2015, 1, 0.5261], ["Ta", "4c", 0.2473, 0.5043, 0.1374], ["W", "2a", 0, 0.7537, 0], ["O", "2b", 0, 0.0017, 0.5], ["O", "4c", 0.0242, 1, 0.6737], ["O", "4c", 0.0341, 0.4984, 0.0986], ["O", "4c", 0.0492, 0.0017, 0.8442], ["O", "4c", 0.0504, 0.4991, 0.2696], ["O", "4c", 0.0721, 0.0049, 0.0132], ["O", "4c", 0.0899, 0.5013, 0.631], ["O", "4c", 0.1058, 0.9982, 0.2309], ["O", "4c", 0.1224, -0.0005, 0.4029], ["O", "4c", 0.1473, 1.0006, 0.5739], ["O", "4c", 0.1493, 0.5053, 0.9905], ["O", "4c", 0.1751, 0.0027, 0.7498], ["O", "4c", 0.1788, 0.5026, 0.1752], ["O", "4c", 0.197, 0.0043, 0.9183], ["O", "4c", 0.2075, 0.4991, 0.3493], ["O", "4c", 0.2218, 0.4998, 0.5188], ["O", "4c", 0.2233, 0.0045, 0.1014]], "relaxed_in": "r²SCAN", "starting_structure": "a guess, made by putting other elements into another crystal's structure, and relaxing or resizing it with learned potentials"}, "ground_state": {"method": "r²SCAN", "program": "dft", "energy_above_hull_meV_per_atom": 0, "magnetic_order": "none"}, "notes_on_the_results": {"notes": ["The holes are so heavy that they may hop rather than move in bands, which the calculation assumes.", "The bands have a gap of 2.79 eV, against a gap of 2.81 eV without spin–orbit coupling.", "The sums count the calculated bands' states within 1.2 eV of the band edges, with BoltzTraP2's limit on the Fermi function's argument (fd._FD_XMAX) set to 60. For the second set, our script finds the mean squared velocity at each energy in bins of 0.005 meV, on up to eight randomly shifted k-meshes.", "BoltzTraP2 interpolated the bands from 375 k-points that symmetry leaves distinct, and misses further points near the edges by about 2 meV. The crystal's lattice planes lie up to 14.9 Å apart, so each k-point near a band edge was put on a line of 16 across the zone, at right angles to those planes. As a check, the sums were repeated with lines of half as many, and with a Fourier series that is smoother from one line to the next, each time with other random shifts. That changes the given tables of Seebeck coefficients and conductivities by 5% or less, with a coefficient's size taken as at least 86 μV/K and at most 500. Any that it changes by over 5%, or doesn't give, is null, as is an axis's coefficient wherever its conductivity is. So is any mass or power factor that rests on one, or itself changes by over 10%, or whose best doping isn't settled.", "The values without an axis are for grains of all orientations side by side. In so low a symmetry the axes are the conductivity's principal ones, which are found anew at each doping and temperature. It can conduct under 5% as well along the second and along the third as it does at best, so the coefficient there is of little use."]}, "run_times": {"this_property": ["r²SCAN+SOC single point with band energies, 3 runs (46 atoms, 24 k-points): from 1.8 min (bands at 14 k-points) to 3.7 min (bands at 28 k-points) on 16 vCPUs, summing to 7.4 min.", "r²SCAN+SOC single point with band energies, 3 runs (46 atoms, 24 k-points): from 10 min (bands at 103 k-points) to 19 min (bands at 104 k-points) on 16 vCPUs (Intel Xeon), summing to 44 min.", "BoltzTraP2, band interpolation and Boltzmann transport, 3 runs (46 atoms, 50 bands): from 41 s (194 irreducible k-points) to 68 s (375 irreducible k-points) on 4 vCPUs (AMD EPYC), summing to 2.9 min.", "Together these used 14 vCPU-hours."]}}